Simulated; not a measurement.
{"formula": "LaSc3(BO3)4", "space_group": "R32", "property": "infrared spectrum", "method": {"name": "r²SCAN, from the harmonic vibrations at Γ and the Born charges", "program": "dft", "known_error": "In our tests of r²SCAN on 200 measured infrared and Raman lines of 41 crystals, half of the frequencies were within 1.6% and nine in ten within 7%, soft ones worst, but no intensity was compared with a measurement."}, "notes": ["By symmetry, the optical modes are 7A1, seen in Raman spectra alone; 12A2, seen in infrared spectra alone; and 19E, seen in both Raman and infrared spectra.", "Only a few kinds of bond are examined in naming a mode's motion, so it may also stretch others.", "The lines are at their harmonic, transverse frequencies. Stability away from Γ wasn't calculated. Intensities are areas, averaged over directions and for a mole of the formula as it's written. A relative one has the largest as 100, and is null where symmetry forbids the line. Brackets give the direction of the field that is absorbed. Only the main shares of the kinetic energy are given.", "The remaining notes are on the crystal's structure and ground state.", "The gap in r²SCAN is typically 20 to 30% too narrow, by our tests."], "caution": "Some of these results are doubtful; see the notes after them.", "structure": {"cell": {"a": 9.836, "c": 7.971}, "sites": [["La", "3a", 0, 0, 0], ["Sc", "9d", 0.4513, 0, 0], ["B", "3b", 0, 0, 0.5], ["B", "9e", 0.5508, 0, 0.5], ["O", "9e", 0.1403, 0, 0.5], ["O", "9e", 0.4106, 0, 0.5], ["O", "18f", 0.0208, 0.8075, 0.1824]], "relaxed_in": "r²SCAN", "starting_structure": "a calculated one from the Materials Project"}, "values": {"infrared_active_lines": 31, "strongest_line_cm-1": 1216, "its_intensity_km_per_mol": 7763, "total_intensity_km_per_mol": 22250, "highest_polar_longitudinal_frequency_cm-1": 1415, "lines": [{"frequency_cm-1": 29, "symmetry": "A2 (∥ c)", "relative_intensity": 0, "raman_active": false, "kinetic_energy": "O 42%, La 41%"}, {"frequency_cm-1": 76, "symmetry": "E (⊥ c)", "relative_intensity": 2, "raman_active": true, "kinetic_energy": "La 52%, O 31%"}, {"frequency_cm-1": 148, "symmetry": "E (⊥ c)", "relative_intensity": 0, "raman_active": true, "kinetic_energy": "O 52%, Sc 36%", "motion": "shifts BO₃ groups"}, {"frequency_cm-1": 162, "symmetry": "A2 (∥ c)", "relative_intensity": 2, "raman_active": false, "kinetic_energy": "O 58%, Sc 34%"}, {"frequency_cm-1": 170, "symmetry": "A1", "relative_intensity": null, "raman_active": true, "kinetic_energy": "O 48%, Sc 39%", "motion": "shifts BO₃ groups"}, {"frequency_cm-1": 171, "symmetry": "E (⊥ c)", "relative_intensity": 0, "raman_active": true, "kinetic_energy": "O 75%"}, {"frequency_cm-1": 180, "symmetry": "A2 (∥ c)", "relative_intensity": 0, "raman_active": false, "kinetic_energy": "O 79%", "motion": "turns BO₃ groups"}, {"frequency_cm-1": 201, "symmetry": "A2 (∥ c)", "relative_intensity": 0, "raman_active": false, "kinetic_energy": "O 62%, Sc 27%"}, {"frequency_cm-1": 227, "symmetry": "E (⊥ c)", "relative_intensity": 2, "raman_active": true, "kinetic_energy": "O 61%, Sc 27%"}, {"frequency_cm-1": 246, "symmetry": "E (⊥ c)", "relative_intensity": 8, "raman_active": true, "kinetic_energy": "O 86%", "motion": "turns BO₃ groups"}, {"frequency_cm-1": 246, "symmetry": "A2 (∥ c)", "relative_intensity": 0, "raman_active": false, "kinetic_energy": "O 68%, Sc 15%"}, {"frequency_cm-1": 271, "symmetry": "A2 (∥ c)", "relative_intensity": 10, "raman_active": false, "kinetic_energy": "O 68%, Sc 21%"}, {"frequency_cm-1": 276, "symmetry": "E (⊥ c)", "relative_intensity": 0, "raman_active": true, "kinetic_energy": "Sc 53%, O 35%"}, {"frequency_cm-1": 294, "symmetry": "E (⊥ c)", "relative_intensity": 7, "raman_active": true, "kinetic_energy": "O 83%"}, {"frequency_cm-1": 298, "symmetry": "A1", "relative_intensity": null, "raman_active": true, "kinetic_energy": "O 62%, Sc 38%"}, {"frequency_cm-1": 329, "symmetry": "E (⊥ c)", "relative_intensity": 4, "raman_active": true, "kinetic_energy": "O 79%", "motion": "turns BO₃ groups"}, {"frequency_cm-1": 330, "symmetry": "A2 (∥ c)", "relative_intensity": 7, "raman_active": false, "kinetic_energy": "O 67%, Sc 21%", "motion": "stretches Sc–O"}, {"frequency_cm-1": 369, "symmetry": "A2 (∥ c)", "relative_intensity": 10, "raman_active": false, "kinetic_energy": "O 60%, Sc 32%", "motion": "stretches Sc–O"}, {"frequency_cm-1": 370, "symmetry": "E (⊥ c)", "relative_intensity": 1, "raman_active": true, "kinetic_energy": "O 64%, Sc 28%", "motion": "stretches Sc–O"}, {"frequency_cm-1": 382, "symmetry": "E (⊥ c)", "relative_intensity": 48, "raman_active": true, "kinetic_energy": "O 62%, Sc 35%", "motion": "stretches Sc–O"}, {"frequency_cm-1": 421, "symmetry": "E (⊥ c)", "relative_intensity": 0, "raman_active": true, "kinetic_energy": "O 71%, Sc 26%", "motion": "stretches Sc–O"}, {"frequency_cm-1": 454, "symmetry": "A1", "relative_intensity": null, "raman_active": true, "kinetic_energy": "O 75%, Sc 20%", "motion": "stretches Sc–O"}, {"frequency_cm-1": 580, "symmetry": "E (⊥ c)", "relative_intensity": 0, "raman_active": true, "kinetic_energy": "O 86%", "motion": "bends BO₃ groups"}, {"frequency_cm-1": 624, "symmetry": "A1", "relative_intensity": null, "raman_active": true, "kinetic_energy": "O 90%", "motion": "bends BO₃ groups"}, {"frequency_cm-1": 624, "symmetry": "E (⊥ c)", "relative_intensity": 0, "raman_active": true, "kinetic_energy": "O 87%", "motion": "bends BO₃ groups"}, {"frequency_cm-1": 627, "symmetry": "A2 (∥ c)", "relative_intensity": 0, "raman_active": false, "kinetic_energy": "O 87%", "motion": "bends BO₃ groups"}, {"frequency_cm-1": 659, "symmetry": "E (⊥ c)", "relative_intensity": 2, "raman_active": true, "kinetic_energy": "O 83%, B 16%", "motion": "bends BO₃ groups"}, {"frequency_cm-1": 696, "symmetry": "A2 (∥ c)", "relative_intensity": 14, "raman_active": false, "kinetic_energy": "B 78%, O 21%", "motion": "bends BO₃ groups"}, {"frequency_cm-1": 735, "symmetry": "E (⊥ c)", "relative_intensity": 0, "raman_active": true, "kinetic_energy": "B 68%, O 32%", "motion": "bends BO₃ groups"}, {"frequency_cm-1": 740, "symmetry": "A2 (∥ c)", "relative_intensity": 2, "raman_active": false, "kinetic_energy": "B 75%, O 25%", "motion": "bends BO₃ groups"}, {"frequency_cm-1": 958, "symmetry": "A1", "relative_intensity": null, "raman_active": true, "kinetic_energy": "O 100%", "motion": "stretches B–O symmetrically"}, {"frequency_cm-1": 971, "symmetry": "E (⊥ c)", "relative_intensity": 0, "raman_active": true, "kinetic_energy": "O 100%", "motion": "stretches B–O symmetrically"}, {"frequency_cm-1": 985, "symmetry": "A1", "relative_intensity": null, "raman_active": true, "kinetic_energy": "O 99%", "motion": "stretches B–O symmetrically"}, {"frequency_cm-1": 1216, "symmetry": "E (⊥ c)", "relative_intensity": 100, "raman_active": true, "kinetic_energy": "B 76%, O 24%", "motion": "stretches B–O antisymmetrically"}, {"frequency_cm-1": 1237, "symmetry": "E (⊥ c)", "relative_intensity": 13, "raman_active": true, "kinetic_energy": "B 72%, O 27%", "motion": "stretches B–O antisymmetrically"}, {"frequency_cm-1": 1243, "symmetry": "A1", "relative_intensity": null, "raman_active": true, "kinetic_energy": "B 74%, O 25%", "motion": "stretches B–O antisymmetrically"}, {"frequency_cm-1": 1277, "symmetry": "A2 (∥ c)", "relative_intensity": 0, "raman_active": false, "kinetic_energy": "B 74%, O 25%", "motion": "stretches B–O antisymmetrically"}, {"frequency_cm-1": 1294, "symmetry": "E (⊥ c)", "relative_intensity": 50, "raman_active": true, "kinetic_energy": "B 74%, O 26%", "motion": "stretches B–O antisymmetrically"}]}, "ground_state": {"method": "r²SCAN", "program": "dft", "energy_above_hull_meV_per_atom": 0, "magnetic_order": "none"}, "notes_on_the_results": {"notes": ["The Born charges, as means over directions and each element's atoms, are 4.16 for La, 3.93 for Sc, 2.40 for B and −2.13 for O. A line's dipole needn't follow from the mean Born charges, since their principal values run from 0.73 to 3.36 for B and from −3.10 to −1.11 for O.", "The polar mode at 29 cm⁻¹ is so soft that a small error in the forces would move it far."]}, "run_times": {"this_property": ["r²SCAN DFPT Γ-point phonons, permittivity and Born charges with their ground state (20 atoms, 54 k-points, further k-points of its own for the field's response): 2.2 min on 16 vCPUs (Intel Xeon)."]}}